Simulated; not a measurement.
{"series": "CH3C(C)CH* → CH3CC* + CH*, on the clean faces of conductors", "what_changes": "the face", "about": "These values are gathered from the members' own records, and the series may have further members that aren't given here. A pair of members is compared in the methods that have both. The methods disagree on it if two put it in opposite orders, each by more than any stated margin, and it's otherwise too close to tell if one is within that margin. Signs are counted likewise. A percentage is null where the mean size is within the margin. Agreement between methods doesn't show that they're right.", "quantities": [{"quantity": "the reaction's energy, in eV", "methods_and_checks": ["Plane-wave PAW DFT. rev-vdW-DF2 made the structures and vibrations, from starts that learned potentials proposed, and r²SCAN+rVV10, optB88-vdW and RPBE are single points on those structures. optB88-vdW is close kin to rev-vdW-DF2, so their agreement shows little, and RPBE has no dispersion, so it binds large fragments too weakly. A star marks what is adsorbed. Each fragment is alone in its cell on a clean face, where a film that grows is crowded and rough. Energies are electronic, with no zero-point energy unless they say so. Against 9 binding energies of H, O and small molecules on Ru, Rh and Ir, derived from measurements, the mean absolute error was 0.33 eV (29% of the mean size) in rev-vdW-DF2, 0.49 (43%) in r²SCAN+rVV10, 0.33 (29%) in optB88-vdW and 0.29 (25%) in RPBE. In rev-vdW-DF2, all of them were too strong. RPBE's error is mostly that of NH₃ and two alkanes, which it binds too weakly or not at all. In rev-vdW-DF2, 7 differences between them of over 0.2 eV (0.61 on average) were 25% off, and 100% had the right sign. So rev-vdW-DF2 missed our pass mark (0.2 eV and 25%, with differences under 50% off and 85% right in sign). Trends between faces are barely tested. No measured case had a halogen, a precursor or a large ligand, or was on Mo or a compound."], "members": [{"member": "Al₃Sc(111)", "rev-vdW-DF2": 0.69, "r²SCAN+rVV10": 0.5, "optB88-vdW": 0.57, "RPBE": 0.92}, {"member": "Al₃Ti(110)", "rev-vdW-DF2": 0.6, "r²SCAN+rVV10": 0.64, "optB88-vdW": 0.65, "RPBE": 0.91}, {"member": "CoAl(110)", "rev-vdW-DF2": -0.43, "r²SCAN+rVV10": -0.56, "optB88-vdW": -0.38, "RPBE": -0.56}, {"member": "Mo(110)", "rev-vdW-DF2": -0.83, "r²SCAN+rVV10": -0.96, "optB88-vdW": -0.84, "RPBE": -0.83}, {"member": "Mo₃Si(110)", "rev-vdW-DF2": 1.04, "r²SCAN+rVV10": 1.16, "optB88-vdW": 1.07, "RPBE": 1.07}, {"member": "Mo₅Si₃(110)", "rev-vdW-DF2": -0.03, "r²SCAN+rVV10": -0.02, "optB88-vdW": -0.05, "RPBE": -0.02}, {"member": "Ni(111)", "rev-vdW-DF2": 0.0, "r²SCAN+rVV10": 0.02, "optB88-vdW": 0.02, "RPBE": 0.04}, {"member": "NiAl(110)", "rev-vdW-DF2": 0.16, "r²SCAN+rVV10": 0.08, "optB88-vdW": 0.16, "RPBE": 0.2}, {"member": "Ru(10-11)", "rev-vdW-DF2": -0.68, "r²SCAN+rVV10": -0.74, "optB88-vdW": -0.68, "RPBE": -0.66}, {"member": "RuAl(100)", "rev-vdW-DF2": 0.97, "r²SCAN+rVV10": 0.99, "optB88-vdW": 1.03, "RPBE": 0.93}, {"member": "RuAl(110)", "rev-vdW-DF2": -0.34, "r²SCAN+rVV10": -0.44, "optB88-vdW": -0.32, "RPBE": -0.23}, {"member": "TaSi₂(10-12)", "rev-vdW-DF2": 0.33, "r²SCAN+rVV10": 0.27, "optB88-vdW": 0.32, "RPBE": 0.35}, {"member": "W(110)", "rev-vdW-DF2": -1.24, "r²SCAN+rVV10": -1.44, "optB88-vdW": -1.21, "RPBE": -1.23}, {"member": "γ-TiAl(110)", "rev-vdW-DF2": -0.42, "r²SCAN+rVV10": -0.48, "optB88-vdW": -0.39, "RPBE": -0.18}, {"member": "θ-CuAl₂(101)", "rev-vdW-DF2": 1.04, "r²SCAN+rVV10": 0.97, "optB88-vdW": 1.0, "RPBE": 1.17}], "agreement": {"margin": 0.05, "all methods but RPBE": {"on_each_member's_sign": {"agree": 13, "disagree": 0, "too_close_to_tell": 2}, "on_each_pair's_order": {"agree": 98, "disagree": 1, "too_close_to_tell": 6}}, "all methods": {"on_each_member's_sign": {"agree": 13, "disagree": 0, "too_close_to_tell": 2}, "on_each_pair's_order": {"agree": 96, "disagree": 2, "too_close_to_tell": 7}}, "r²SCAN+rVV10 against rev-vdW-DF2": {"on_each_member's_sign": {"agree": 13, "disagree": 0, "too_close_to_tell": 2}, "on_each_pair's_order": {"agree": 99, "disagree": 1, "too_close_to_tell": 5}, "mean_difference": -0.058, "mean_absolute_difference_as_percent_of_the_mean_size": 14.7, "mean_absolute_difference_in_changes_between_members_as_percent_of_their_mean_size": 12.0}, "optB88-vdW against rev-vdW-DF2": {"on_each_member's_sign": {"agree": 13, "disagree": 0, "too_close_to_tell": 2}, "on_each_pair's_order": {"agree": 99, "disagree": 1, "too_close_to_tell": 5}, "mean_difference": 0.006, "mean_absolute_difference_as_percent_of_the_mean_size": 5.6, "mean_absolute_difference_in_changes_between_members_as_percent_of_their_mean_size": 5.6}, "RPBE against rev-vdW-DF2": {"on_each_member's_sign": {"agree": 13, "disagree": 0, "too_close_to_tell": 2}, "on_each_pair's_order": {"agree": 98, "disagree": 0, "too_close_to_tell": 7}, "mean_difference": 0.068, "mean_absolute_difference_as_percent_of_the_mean_size": 15.5, "mean_absolute_difference_in_changes_between_members_as_percent_of_their_mean_size": 15.2}}}, {"quantity": "the barrier, as the rise from the reactants to the highest of them, the top and the products, in eV", "methods_and_checks": ["Plane-wave PAW DFT. rev-vdW-DF2 made the structures and vibrations, from starts that learned potentials proposed, and r²SCAN+rVV10, optB88-vdW and RPBE are single points on those structures. optB88-vdW is close kin to rev-vdW-DF2, so their agreement shows little, and RPBE has no dispersion, so it binds large fragments too weakly. A star marks what is adsorbed. Each fragment is alone in its cell on a clean face, where a film that grows is crowded and rough. Energies are electronic, with no zero-point energy unless they say so. Against 15 barriers of small molecules on Ru, Rh, Ir and NiAl, derived from measurements (three are those of functionals that match molecular beams, one of them RPBE), the mean absolute error was 0.41 eV (46% of the mean size) in rev-vdW-DF2, 0.50 (55%) in r²SCAN+rVV10, 0.35 (39%) in optB88-vdW and 0.16 (18%) in RPBE. On average rev-vdW-DF2 put the 7 from the gas 0.56 eV (77%) too low, the 5 splittings on the surface 0.29 eV (31%) too low and the 3 recombinations 0.28 eV (22%) too high. In rev-vdW-DF2, 29 differences between them of over 0.2 eV (0.87 on average) were 58% off, and 86% had the right sign. So rev-vdW-DF2 missed our pass mark (0.2 eV and 25%, with differences under 50% off and 85% right in sign). RPBE met it. Trends between faces are barely tested. No measured case had a halogen, a precursor or a large ligand, or was on Mo or a silicide."], "members": [{"member": "Al₃Sc(111)", "rev-vdW-DF2": 1.28, "r²SCAN+rVV10": 1.33, "optB88-vdW": 1.22, "RPBE": 1.27}, {"member": "Al₃Ti(110)", "rev-vdW-DF2": 1.4, "r²SCAN+rVV10": 1.45, "optB88-vdW": 1.36, "RPBE": 1.57}, {"member": "CoAl(110)", "rev-vdW-DF2": 0.66, "r²SCAN+rVV10": 0.62, "optB88-vdW": 0.72, "RPBE": 0.62}, {"member": "Mo(110)", "rev-vdW-DF2": 0.49, "r²SCAN+rVV10": 0.48, "optB88-vdW": 0.5, "RPBE": 0.55}, {"member": "Mo₃Si(110)", "rev-vdW-DF2": 1.57, "r²SCAN+rVV10": 1.71, "optB88-vdW": 1.58, "RPBE": 1.6}, {"member": "Mo₅Si₃(110)", "rev-vdW-DF2": 0.8, "r²SCAN+rVV10": 0.8, "optB88-vdW": 0.82, "RPBE": 0.82}, {"member": "Ni(111)", "rev-vdW-DF2": 0.97, "r²SCAN+rVV10": 0.96, "optB88-vdW": 1.0, "RPBE": 1.04}, {"member": "NiAl(110)", "rev-vdW-DF2": 1.16, "r²SCAN+rVV10": 1.13, "optB88-vdW": 1.17, "RPBE": 1.21}, {"member": "Ru(10-11)", "rev-vdW-DF2": 0.59, "r²SCAN+rVV10": 0.63, "optB88-vdW": 0.64, "RPBE": 0.66}, {"member": "RuAl(100)", "rev-vdW-DF2": 1.71, "r²SCAN+rVV10": 1.68, "optB88-vdW": 1.86, "RPBE": 1.83}, {"member": "RuAl(110)", "rev-vdW-DF2": 0.75, "r²SCAN+rVV10": 0.74, "optB88-vdW": 0.76, "RPBE": 0.83}, {"member": "TaSi₂(10-12)", "rev-vdW-DF2": 1.61, "r²SCAN+rVV10": 1.7, "optB88-vdW": 1.69, "RPBE": 1.66}, {"member": "W(110)", "rev-vdW-DF2": 0.39, "r²SCAN+rVV10": 0.39, "optB88-vdW": 0.42, "RPBE": 0.49}, {"member": "γ-TiAl(110)", "rev-vdW-DF2": 0.47, "r²SCAN+rVV10": 0.48, "optB88-vdW": 0.52, "RPBE": 0.76}, {"member": "θ-CuAl₂(101)", "rev-vdW-DF2": 1.57, "r²SCAN+rVV10": 1.59, "optB88-vdW": 1.59, "RPBE": 1.65}], "agreement": {"margin": 0.05, "all methods but RPBE": {"on_each_member's_sign": {"agree": 15, "disagree": 0}, "on_each_pair's_order": {"agree": 95, "disagree": 0, "too_close_to_tell": 10}}, "all methods": {"on_each_member's_sign": {"agree": 15, "disagree": 0}, "on_each_pair's_order": {"agree": 92, "disagree": 2, "too_close_to_tell": 11}}, "r²SCAN+rVV10 against rev-vdW-DF2": {"on_each_member's_sign": {"agree": 15, "disagree": 0}, "on_each_pair's_order": {"agree": 97, "disagree": 0, "too_close_to_tell": 8}, "mean_difference": 0.018, "mean_absolute_difference_as_percent_of_the_mean_size": 3.4, "mean_absolute_difference_in_changes_between_members_as_percent_of_their_mean_size": 9.8}, "optB88-vdW against rev-vdW-DF2": {"on_each_member's_sign": {"agree": 15, "disagree": 0}, "on_each_pair's_order": {"agree": 98, "disagree": 0, "too_close_to_tell": 7}, "mean_difference": 0.0287, "mean_absolute_difference_as_percent_of_the_mean_size": 4.1, "mean_absolute_difference_in_changes_between_members_as_percent_of_their_mean_size": 9.5}, "RPBE against rev-vdW-DF2": {"on_each_member's_sign": {"agree": 15, "disagree": 0}, "on_each_pair's_order": {"agree": 96, "disagree": 2, "too_close_to_tell": 7}, "mean_difference": 0.076, "mean_absolute_difference_as_percent_of_the_mean_size": 8.0, "mean_absolute_difference_in_changes_between_members_as_percent_of_their_mean_size": 14.9}}}]}